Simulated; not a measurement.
{"formula": "VCrRhPt", "space_group": "I-4m2", "property": "Bader charges", "method": {"name": "r²SCAN, with Bader's analysis of the density", "program": "our DFT code", "known_error": "In our tests on over 100 crystals, our DFT code's and VASP's mean charges of an element differed by 0.01 e in the median, and by about 0.3 e at most, in perchlorates, where our DFT code's match a calculation with all the electrons."}, "notes": ["A Bader charge is not an oxidation state: in a salt it's usually smaller, and in an alloy it also counts how the atoms share the space.", "Our own script averages the atoms' charges, and gives any maximum of the density on a bond between two like atoms of a non-metal or metalloid to those atoms.", "Electrons between the atoms, as in an electride, count as an atom's unless the density has a maximum there.", "The values leave out spin–orbit coupling.", "The remaining notes are on the crystal's structure and ground state.", "r²SCAN puts the magnetic metals Cr, Fe and Co too low in energy beside many of their compounds, so one that has been made can seem unstable, most of all where that element is among its competing phases.", "r²SCAN can give a metal moments that are too large, or that the real one lacks, and can choose the wrong order."], "structure": {"cell": {"a": 3.856, "c": 7.487}, "sites": [["V", "2a", 0, 0, 0], ["Cr", "2b", 0, 0, 0.5], ["Rh", "2c", 0, 0.5, 0.25], ["Pt", "2d", 0, 0.5, 0.75]], "relaxed_in": "r²SCAN", "starting_structure": "a calculated one from the Alexandria database"}, "values": {"mean_charges_e": {"V": 1.16, "Cr": 0.83, "Rh": -0.73, "Pt": -1.26}, "mean_basin_volumes_Å3": {"V": 9.7, "Cr": 10.3, "Rh": 16.5, "Pt": 19.1}}, "ground_state": {"method": "r²SCAN", "program": "our DFT code", "energy_above_hull_meV_per_atom": 37, "magnetic_order": "antiferromagnetic"}, "run_times": {"this_property": ["Our DFT code, r²SCAN single point with Bader charges (8 atoms, 810 k-points, spin-polarised): 2.2 min on 4 vCPUs (AMD EPYC)."]}}